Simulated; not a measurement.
{"formula": "Zn2Sn2AsP3", "space_group": "C2", "property": "point defect", "of": {"defect": "interstitial H"}, "method": {"name": "HSE06 supercell at one k-point, with the atoms held where r²SCAN left them after a search in PBEsol, and corrected for its size", "program": "VASP 6.6.1, with our DFT code for the band gap and the permittivities, and pydefect 0.10.1 for the correction", "known_error": "Hydrogen's levels were 0.09 eV from measured ones on average in eight semiconductors."}, "notes": ["Charges from +1 to −1 were calculated, in a supercell of 48 atoms whose images lie 10.7 Å apart. There, at one mean-value k-point, away from Γ, VASP relaxed 13 defect structures with PBEsol, and then, with r²SCAN, the best at each charge that the defect held. A relaxation stops, often at its first step in the second functional, once it is predicted to gain under 4 meV more in the first or 8 meV in the second, and that gain is counted. One that runs out of steps may have up to 50 meV left. The size correction (after Kumagai and Oba) uses a static permittivity of 13.2 to 13.7 by axis.", "Only its likeliest places were calculated, so a lower one may have been missed. Only the nearest neighbours are listed, so longer bonds may be left out."], "values": {"host_band_gap_eV": 1.39, "stable_charges": [1, -1], "transition_levels": [{"charges": "+1/-1", "above_valence_band_eV": 1.15, "below_conduction_band_eV": 0.24}]}, "structure": {"cell": {"a": 12.781, "b": 5.695, "c": 5.71, "beta": 116.55}, "sites": [["Zn", "4c", 0.1293, 0, 0.8695], ["Sn", "4c", 0.1256, 0.512, 0.379], ["As", "2a", 0, 0.229, 0], ["P", "2b", 0, 0.7797, 0.5], ["P", "4c", 0.2501, 0.2582, 0.7693]], "relaxed_in": "r²SCAN", "starting_structure": "a calculated one from the Open Quantum Materials Database"}, "ground_state": {"method": "r²SCAN", "program": "our DFT code", "energy_above_hull_meV_per_atom": 3, "magnetic_order": "none"}, "notes_on_the_results": {"notes": ["VASP then ran HSE06 on two of the defect's structures and on the perfect cell, with the atoms held. Those are the states that were stable in r²SCAN or might become so, and the hybrid hasn't tested any other charge. The valence-band top is the perfect cell's highest level, moved by r²SCAN's step from its k-point to the true top, and the gap of 1.4 eV is HSE06's by our DFT code. These values leave out spin–orbit coupling, which narrows the ground state's gap by 0.04 eV.", "As the Fermi level rises through the gap, the defect's charge goes from +1 to −1. (+1/−1) lies 1.15 eV above the valence-band top and 0.24 eV below the conduction-band bottom. It takes more than one electron at once (negative U), and there the charge 0 lies 0.24 eV higher by a hydrogen-like estimate.", "Counting from the valence-band top, the study from r²SCAN's energies, in the same gap, has (+1/−1) at 1.07 eV.", "At a charge of +1, it has 1 P at 1.40 Å. At a charge of −1, it has 2 Sn at 1.93 to 2.16 Å.", "The remaining notes are on the crystal's structure and ground state.", "At its size, the gap in r²SCAN is typically 20 to 40% too narrow, by our tests, and can be under half the real one."]}, "run_times": {"this_property": ["Our DFT code, r²SCAN single point (8 atoms, 48 k-points): 13 s on 4 vCPUs (Intel Xeon Platinum 8488C).", "Our DFT code, HSE06 single point with band energies (8 atoms, 75 k-points, bands at 3 k-points): 86 s on 16 vCPUs (Intel Xeon).", "Our DFT code, r²SCAN single point with band energies (8 atoms, 5×5×5 k-mesh, bands at 4 k-points): 14 s on 4 vCPUs (Intel Xeon).", "Our DFT code, r²SCAN DFPT Γ-point phonons, permittivity and Born charges with their ground state (8 atoms, 128 k-points, 9×9×9 k-mesh for the density and further k-points of its own for the field's response): 2.2 min on 16 vCPUs (AMD EPYC).", "pydefect, finite-size charge corrections, 15 runs: 2 to 4 s each on 4 vCPUs (AMD EPYC), summing to 35 s.", "Its runs, timed or not, include those on the perfect crystal, and the semilocal search for the defect's structures."]}}